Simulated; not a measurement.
{"formula": "Mn2InC", "space_group": "P6_3/mmc", "property": "orbital make-up of the electronic states", "method": {"name": "r²SCAN, with Löwdin's projections of the states", "program": "our DFT code", "known_error": "In our tests on 61 crystals, our DFT code and VASP agreed within 0.05 eV on a centre and 1 point on a share nine times in ten, but another choice of orbitals often changes a share by 10 to 60% of itself, and typically moves a centre by 0.1 eV, or by 0.3 for an early metal's d and 0.7 for a metal's p."}, "notes": ["Our DFT code projects the states on free atoms' orbitals, made orthogonal by Löwdin's method, and our own script averages over energy, so counts and shares are approximate.", "A shell's centre is the mean energy of the middle 80% of its filled states, over all its element's atoms, and its marks are the means around their 10% and 90% points. Its count includes its share of the bonds, so a formally empty shell has one too.", "Energies are from the Fermi level, and states are counted down to −12 eV, or −17 for In 5s, In 5p and C 2p. A shell may have gaps between its marks, so its centre is a mean and needn't be a level. Weight in a distant band can pull a mark far out, and the centre too.", "Densities of states are of both spins, and are converged to about 5%, except beside narrow peaks and in dips. Those at the Fermi level are averaged over about 0.1 eV, so beside a steep edge they take in its tail.", "The rest of the states lies in shells that aren't named, such as most elements' outer s, or in no orbital, as between the atoms. Most metals' empty p shells aren't projected on, so their neighbours' counts and shares take in part of that weight.", "These states are calculated without spin–orbit coupling, which would split In 5p.", "The remaining notes are on the crystal's structure and ground state.", "r²SCAN can give a metal moments that are too large, or that the real one lacks, and can choose the wrong order."], "structure": {"cell": {"a": 3.017, "c": 13.061}, "sites": [["Mn", "4f", "1/3", "2/3", 0.5756], ["In", "2c", "1/3", "2/3", 0.25], ["C", "2a", 0, 0, 0]], "relaxed_in": "r²SCAN", "starting_structure": "a calculated one from the Open Quantum Materials Database"}, "values": {"filled_shells": {"Mn 3d": {"electrons_per_atom": 5.6, "centre_eV": -2.9, "lower_mark_eV": -5.6, "upper_mark_eV": -1.0}, "In 5s": {"electrons_per_atom": 1.1, "centre_eV": -6.36, "lower_mark_eV": -9.8, "upper_mark_eV": -2.4}, "In 5p": {"electrons_per_atom": 2.4, "centre_eV": -4.01, "lower_mark_eV": null, "upper_mark_eV": -1.2}, "C 2p": {"electrons_per_atom": 3.4, "centre_eV": -5.33, "lower_mark_eV": -6.9, "upper_mark_eV": -3.4}}, "states_at_the_fermi_level_per_eV_per_atom": 0.27, "mean_states_per_eV_per_atom_in_ranges_from_the_fermi_level": {"−1.5 to 0 eV": 0.42, "−0.3 to 0 eV": 0.34, "0 to 0.3 eV": 0.21, "0 to 1.5 eV": 0.64}, "shares_at_the_fermi_level_percent": {"Mn 3d": 85, "In 5p": 8, "C 2p": 2, "In 5s": 1, "the rest": 5}, "states_at_the_fermi_level_per_eV_per_atom_of_its_element": {"Mn 3d": 0.45, "In 5s": 0.006, "In 5p": 0.082, "C 2p": 0.022}}, "ground_state": {"method": "r²SCAN", "program": "our DFT code", "energy_above_hull_meV_per_atom": 35, "magnetic_order": "antiferromagnetic"}, "notes_on_the_results": {"notes": ["Part of In 5p lies far down, among the s bands, which pull its lower mark down to −8.6 eV, so that isn't given as a value.", "Within 1.5 eV of the Fermi level the density of states, per eV and atom and averaged over about 0.1 eV, is highest (0.95) at +0.55 eV. Within 1.5 eV of the Fermi level it is lowest (0.18) at +0.15 eV."]}, "run_times": {"this_property": ["Our DFT code, r²SCAN single point with density of states (8 atoms, 588 k-points, 3,125-point k-mesh for the density of states, spin-polarised): 28 s on 16 vCPUs (AMD EPYC)."]}}